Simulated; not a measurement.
{"formula": "Sc3Pt4Zn", "space_group": "P4/mmm", "property": "optical response and colour of a metal", "method": {"name": "r²SCAN", "program": "dft", "known_error": "In our tests on 21 metals, its reflectance near 633 nm missed the measured one by 4 percentage points in the median, but by 19 to 28 in copper, TiN and AuAl₂, and in an earlier test by 38 in VN."}, "notes": ["The spectrum is that of independent particles, without local fields or spin–orbit coupling. The free electrons' damping isn't calculated, but taken as 0.1 eV. The transitions between bands are smeared by 0.1 eV, and their lifetimes, which would smooth peaks and dips, are left out.", "A reflectance is a flat surface's at normal incidence, and the colour is that of its mirror reflection in daylight. They and ε are means over polarisations. The film is free-standing and has that mean ε, and the sunlight is AM1.5G. The sphere is far smaller than the wavelength, and a value for a range is a mean over photon energy.", "The lowest plasmon is taken as the first energy at which ε₁ rises through zero with an ε₂ under 2, or under 5 if that zero is sharp. The strongest peak of energy loss can lie far higher. Over 8 eV ε₁ often grazes zero, so the plasmon can be many eV wide, and another zero could have counted. Its energy hasn't been tested against measurement."], "structure": {"cell": {"a": 3.367, "c": 11.837}, "sites": [["Sc", "1a", 0, 0, 0], ["Sc", "2g", 0, 0, 0.2624], ["Pt", "2h", 0.5, 0.5, 0.1286], ["Pt", "2h", 0.5, 0.5, 0.3842], ["Zn", "1b", 0, 0, 0.5]], "relaxed_in": "r²SCAN", "starting_structure": "a calculated one from the Alexandria database"}, "values": {"unscreened_plasma_energy_of_free_electrons_eV": 5.62, "least_unscreened_plasma_energy_over_polarisations_eV": 2.8, "polarisation_of_plasmon_and_onset": "across c", "lowest_plasmon_eV": 12.31, "interband_onset_eV": null, "reflectance_percent": {"450 nm": 44, "550 nm": 43, "633 nm": 50, "650 nm": 50}, "permittivity_at_633_nm": {"ε1": -1.9, "ε2": 14}, "interband_ε2": {"0.5 eV": 51, "0.75 eV": 26, "1 eV": 24, "1.25 eV": 18, "1.5 eV": 14, "2 eV": 13, "3 eV": 9.7, "5 eV": 13}, "plasmonic_quality_−ε1/ε2_at_633_nm": 0.14, "colour_CIELAB": {"L*": 72, "a*": 6, "b*": 1, "C*": 6}, "sunlight_absorbed_by_an_opaque_piece_percent": 41, "daylight_through_a_10_nm_film_percent": 36, "width_of_hyperbolic_range_eV": 0.0, "absorption_of_a_small_sphere_in_water_um2_per_um3": {"400 to 700 nm": 20, "700 to 1350 nm": 7.6}, "mean_interband_ε2_from_800_to_2500_nm": 24}, "ground_state": {"method": "r²SCAN", "program": "dft", "energy_above_hull_meV_per_atom": 27, "magnetic_order": "none"}, "notes_on_the_results": {"notes": ["The free electrons' plasma energy is 5.62 eV (6.6 across c and 2.8 along c). The plasmon is given for light polarised across c, where the crystal conducts best. That polarisation's ε₁ first rises through zero at 2.15 eV, but with an ε₂ of 10 that is too damped to count as a plasmon. The lowest zero that is sharp, or has little loss, is the plasmon at 12.31 eV.", "Up to 8 eV, the mean ε₂ of the transitions between bands has a local peak of 13 at 4.6 eV. For light polarised across c, the ε₂ of the transitions between bands is already over 1 at 0.3 eV, the lowest energy that is looked at, so no onset is given. A clear window, in which it stays under 1 just above the plasmon, is looked for only where the plasmon lies under 5 eV.", "At 633 nm, depending on the polarisation, it reflects 47% across c and 55% along c, a contrast of 8 points.", "Between 0.5 and 5 eV, a small sphere of it in water absorbs with its most prominent peak at 3.08 eV, where its cross-section for each volume is 28 μm² per μm³ and ε is 1.1 + 8.8i for the polarisation that absorbs most. By 5 eV that cross-section has risen further, to 41. The sphere's plasmon needs ε₁ near −3.5 and a small ε₂.", "From 4.27 eV to 4.71 eV, ε₁ is negative for one polarisation and positive for another, and that is the widest of several such stretches. But to count as hyperbolic it has to be larger in size than ε₂ in both, and no such range is 0.05 eV wide. Within that stretch it comes nearest at 4.56 eV, where ε is 3.8 + 15i across c and −1.1 + 11i along c."]}, "run_times": {"this_property": ["r²SCAN single point with independent-particle optics (8 atoms, 486 k-points, 138 bands, k·p interpolation between the k-points): 98 s on 4 vCPUs (AMD EPYC)."]}}